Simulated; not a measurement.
{"formula": "CaNi2As2", "space_group": "I4/mmm", "property": "surface energy and work function", "of": {"face": "(1 0 1)", "termination": "half a plane of Ca, with Ni at 0.94 Å beneath it as cut"}, "method": {"name": "r²SCAN on a slab", "program": "dft", "known_error": "In our r²SCAN tests, work functions were 0.2 eV too low on average and up to 0.7 (37 faces of 16 crystals), and five elements' mean surface energies within 21% of measurement; compounds' are untested."}, "notes": ["The slab has no spin, so any moment that Ni would take up at the face is left out.", "The surface stress is rough: in our test on one face of a metal, it went from 0.8 to 1.9 N/m with the mesh and the thickness.", "The cut leaves half of one plane on each side, and a face that ends in a whole plane can have very different values.", "The cut breaks 18.4 Ca–As (3.15 Å), 9.2 Ni–As (2.34 Å) and 9.2 Ni–Ni (2.87 Å) bonds per nm², for the two new faces together.", "The slab is bare and stoichiometric. A learned potential (PET-OMat) chose its cut and starting positions, from which r²SCAN relaxed it. A reconstruction may have been missed, and no other thickness was tried."], "values": {"surface_energy_J_per_m2": 1.01, "work_function_eV": 3.19, "tensile_surface_stress_averaged_over_directions_N_per_m": 0.7, "outer_atoms_move_out_from_slab_middle_A": {"Ca": -0.33}}, "structure": {"cell": {"a": 4.055, "c": 9.935}, "sites": [["Ca", "2a", 0, 0, 0], ["Ni", "4d", 0, 0.5, 0.25], ["As", "4e", 0, 0, 0.3678]], "relaxed_in": "r²SCAN", "starting_structure": "a calculated one from the Materials Project", "slab": {"atoms": 40, "thickness_A": 15.0, "surface_cell": {"a": 4.06, "b": 10.73, "gamma": 90.0}}}, "ground_state": {"method": "r²SCAN", "program": "dft", "energy_above_hull_meV_per_atom": 0, "magnetic_order": "none"}, "notes_on_the_results": {"notes": ["Another cut of this face gives 0.96 J/m²."]}, "run_times": {"this_property": ["The learned potential PET-OMat, first guess at the structure, which DFT may not use (5 atoms): 9 s on 4 vCPUs (Intel Xeon).", "The learned potential PET-OMat, screening and relaxations of candidate slabs, 3 runs (at most 112 atoms): from 40 s (1 face) to 1.8 min (12 faces) on 16 vCPUs, summing to 3.3 min.", "r²SCAN relaxation in a fixed cell, 5 runs (cell with vacuum): from 29 s (20 atoms, 81 k-points, 5 steps) to 80 s (40 atoms, 36 k-points, 5 steps) on 16 vCPUs (AMD EPYC), summing to 4.9 min.", "r²SCAN single point, 7 runs: from 19 s (10 atoms, 1,372 k-points) to 84 s (30 atoms, 98 k-points, cell with vacuum) on 16 vCPUs (AMD EPYC), summing to 5.8 min.", "r²SCAN single point, 2 runs (5 atoms): 48 s (3,528 k-points) and 62 s (2,548 k-points) on 4 vCPUs (AMD EPYC).", "Together these used 3.9 vCPU-hours.", "These runs were for 5 cuts of its faces together."]}}